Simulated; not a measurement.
{"formula": "CaGeBi", "space_group": "Cmcm", "property": "electric field gradients and quadrupole couplings", "method": {"name": "r²SCAN+rVV10", "program": "dft", "known_error": "In our tests on 74 crystals, 83 quadrupole couplings of various elements lay typically 10% from the measured ones, and within 25% four times in five, though small ones can be far off."}, "notes": ["The gradients are for atoms at rest. Vzz is the tensor's principal value of largest size. A coupling is the size of eQVzz/h, for the isotope's tabulated quadrupole moment Q (Stone, IAEA, INDC(NDS)-0833, 2021, and for Bi arXiv:2503.19488). The gradients are calculated with harder PAW data than usual, which can change the gradients at elements other than Bi by about a tenth.", "Spin–orbit coupling is left out, which can move the gradients at and beside Bi. In our tests it moved some heavy elements' by next to nothing, and Bi's in Bi₂Se₃ by over half."], "caution": "Some of these results are doubtful; see the notes after them.", "structure": {"cell": {"a": 4.363, "b": 18.055, "c": 4.099}, "sites": [["Ca", "4c", 0, 0.092, 0.25], ["Ge", "4c", 0, 0.4568, 0.25], ["Bi", "4c", 0, 0.2856, 0.25]], "relaxed_in": "r²SCAN+rVV10", "starting_structure": "a calculated one from the Alexandria database"}, "values": {"sites": {"Ca": {"Vzz_1e21_V_per_m2": 0.84, "asymmetry": 0.85, "isotope": "43Ca", "quadrupole_coupling_size_MHz": 0.831, "highest_NQR_line_MHz": 0.164}, "Ge": {"Vzz_1e21_V_per_m2": -11.7, "asymmetry": 0.82, "isotope": "73Ge", "quadrupole_coupling_size_MHz": 55.3, "highest_NQR_line_MHz": 8.69}, "Bi": {"Vzz_1e21_V_per_m2": 12.8, "asymmetry": 0.8, "Vzz_axis": "along a", "isotope": "209Bi", "quadrupole_coupling_size_MHz": 131, "highest_NQR_line_MHz": 20.7}}}, "ground_state": {"method": "r²SCAN+rVV10", "program": "dft", "energy_above_hull_meV_per_atom": 136, "magnetic_order": "none"}, "notes_on_the_results": {"notes": ["By Löwdin's projections, Bi's p orbital along the axis of Vzz holds 1.05 electrons, and the two across it 1.10 each on average. These counts move charge from anions to cations, so they compare only between sites with like neighbours, and to about 0.03 electron. In our tests an imbalance of under 0.2 electron followed the gradient poorly.", "At Ca and Ge, a coarser mesh of k-points may change the gradient by up to a quarter, or by 0.04 × 10²¹ V/m² where it is small.", "Where the asymmetry is near 1, Vzz's sign and axis say little."]}, "run_times": {"this_property": ["r²SCAN+rVV10 single point with electric field gradients, 2 runs (6 atoms, 800 eV cutoff): 29 s (1,200 k-points) and 47 s (2,560 k-points) on 16 vCPUs (Intel Xeon).", "r²SCAN+rVV10 single point (6 atoms, 540 k-points): 60 s on 4 vCPUs (Intel Xeon).", "Together these used 24 vCPU-minutes."]}}